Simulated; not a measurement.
{"formula": "SrMg3SiN4", "space_group": "I4_1/a", "property": "relaxed structure and ground state", "method": {"name": "MS2", "program": "VASP 6.6.1", "in_general": "The crystal is relaxed with density functional theory in VASP, a plane-wave PAW code, using MS2, a meta-GGA functional, with spin. DFT starts from a learned potential's guess (PET-MAD or PET-OMat) where that lies near the starting structure, and from the starting structure too where the guess goes far. A few collinear magnetic orders are tried wherever a moment survives, and the relaxation keeps the starting symmetry unless such an order lowers it. All this is at 0 K, for perfectly ordered crystals, without zero-point energy, spin–orbit coupling, a Hubbard U or long-range dispersion forces. VASP gives the energies, forces and stresses, and our own optimiser moves the atoms and the cell, with the stress corrected for the finite cutoff. In our tests, runs on one structure settled in states up to 0.17 eV per atom apart, and volumes were up to 8% too small."}, "values": {"volume_Å3_per_atom": 12.42, "density_g_per_cm3": 3.63, "formation_energy_eV_per_atom": -1.043, "band_gap_eV": 2.81, "least_direct_gap_eV": 3.13, "magnetic_order": "none"}, "structure": {"origin_choice": 2, "cell": {"a": 11.503, "c": 13.516}, "sites": [["Sr", "16f", 0.2397, 0.0103, 0.3237], ["Mg", "16f", 0.0041, 0.3903, 0.8205], ["Mg", "16f", 0.0214, 0.4099, 0.5602], ["Mg", "16f", 0.0264, 0.4044, 0.0622], ["Si", "16f", 0.0354, 0.4268, 0.3064], ["N", "16f", 0.0443, 0.0954, 0.4171], ["N", "16f", 0.0535, 0.0766, 0.2], ["N", "16f", 0.0802, 0.0747, 0.6858], ["N", "16f", 0.0932, 0.0863, 0.9483]], "relaxed_in": "MS2", "starting_structure": "a measured one from the Crystallography Open Database", "before_relaxation": {"space_group": "I4_1/a", "origin_choice": 2, "cell": {"a": 11.495, "c": 13.512}, "sites": [["Sr", "16f", 0.2409, 0.0068, 0.3196], ["Mg", "16f", 0.0063, 0.3931, 0.8193], ["Mg", "16f", 0.0213, 0.4104, 0.5607], ["Mg", "16f", 0.0249, 0.4056, 0.0623], ["Si", "16f", 0.0331, 0.4247, 0.3075], ["N", "16f", 0.0473, 0.0947, 0.4196], ["N", "16f", 0.0554, 0.0783, 0.1985], ["N", "16f", 0.0786, 0.0765, 0.6862], ["N", "16f", 0.0904, 0.0852, 0.9469]]}}, "measured": ["Measured at an unlisted temperature: a = 11.495 Å and c = 13.512 Å (Schmiechen et al., Chemistry of Materials, 2014; COD 4001936). The relaxed volume is 0.2% larger. In the measured cell, the relaxed fractional coordinates put every atom within 0.07 Å of its measured place."], "notes_on_the_results": {"notes": ["Relaxed SrMg₃SiN₄: space group I4_1/a, 72 atoms in the primitive cell, 12.42 Å³ per atom, 3.63 g/cm³", "Neighbours: Sr has 8 N (7 at 2.64 to 2.95 and 1 at 3.41 Å), 7 Mg at 3.18 to 3.37 Å, 3 Si (1 at 3.20, 1 at 3.21 and 1 at 3.25 Å) and 2 Sr at 3.39 Å [3 more N at 3.70 to 3.81 Å]. Mg1 has 5 N (4 at 2.06 to 2.23 and 1 at 2.81 Å) and 1 Si at 2.75 Å. Mg2 has 4 N at 1.99 to 2.17 Å [MgN₄, with angles of 82 to 124°]. Mg3 has 4 N at 2.06 to 2.23 Å [MgN₄, with angles of 96 to 121°]. Si has 4 N (1 at 1.76, 2 at 1.77 and 1 at 1.78 Å) [SiN₄ tetrahedron, angles 104 to 116°]. N1 has 1 Si at 1.77 Å, 4 Mg (3 at 2.06 to 2.17 and 1 at 2.81 Å) and 2 Sr at 2.76 and 3.41 Å. N2, N3 and N4 have 1 Si at 1.76 to 1.78 Å, 3 Mg at 1.99 to 2.23 Å and 2 Sr at 2.64 to 2.95 Å. The shortest Mg–Mg distance is 2.68 Å and Mg–Si 2.68 Å.", "Formation energy: −1.043 eV per atom, from fcc Sr (space group Fm-3m), hcp Mg (space group P6_3/mmc), Si (space group Fd-3m) and N₂ molecules.", "Magnetism: no moments survive from a start with parallel spins.", "Band gap (MS2): 2.81 eV, indirect, from a point near k = (0, 0, 0.83) to Γ. The least direct gap is 3.13 eV, at Γ. Here k is in the reciprocal axes of the conventional cell."]}, "run_times": {"this_calculation": ["The learned potential PET-MAD, first guess at the structure, which DFT may not use (72 atoms): 14 s on 4 vCPUs (AMD EPYC).", "VASP, MS2 single point, 2 runs (72 atoms): 13 min (3×3×3 k-mesh) and 18 min (2×2×2 k-mesh, spin-polarised, light settings) on 16 vCPUs (AMD EPYC).", "The learned potential PET-OMat, finite-difference Hessian to precondition DFT's relaxation (72 atoms): 14 s on 4 vCPUs (Intel Xeon).", "VASP, MS2 relaxation (72 atoms, 2×2×2 k-mesh, 5 steps): 27 min on 16 vCPUs (AMD EPYC).", "VASP, MS2 single point with band energies (72 atoms, 16 k-points, bands at 36 k-points): 38 min on 16 vCPUs (Intel Xeon).", "Together these used 26 vCPU-hours."]}}